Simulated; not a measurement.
{"material": "P6₃/mmc Co(0001) on Fm-3m Pt(111)", "family": "joints between two conductors", "design": {"substrate": "Pt", "film": "Co", "fit": 1}, "method": "One abrupt interface between two stoichiometric slabs in vacuum, at 0 K, with the film strained to the substrate. Indices are on the axes of each space group's standard setting. Each crystal was relaxed beforehand in r²SCAN+rVV10 in VASP. The learned potential PET-MAD ranked its faces and endings, and with D3 chose the arrangement, and but for magnetic metals and some other magnets set the film's thinning and inner displacements and each slab's far face, which DFT holds as they are. r²SCAN+rVV10 in our DFT code (PAW, 480 eV, dipole correction) relaxed up to 6 Å on each side of the interface, and the same atoms of each slab alone, for up to three pairs of endings. The values are those of the pair with the highest work of separation less the cost of its two cuts, which is the potential's less what the bare slabs gain in DFT.", "check_against_measurements": {"summary": "The works were compared with published values for 30 pairs. The 6 pairs of solid elements, whose values rest on estimated surface energies, were 0.27 J/m² off (root mean square), but the 24 of a metal on a carbide, nitride or boride, mostly measured as liquid drops and then raised by 28% (the median by which the solid metals' calculated surface energies exceed their liquids' measured surface tensions), were 1.3 J/m² too high on average, and their differences hardly beat predicting none (1.15 against 1.26 J/m²). The work functions of 41 faces, nearly all of elements, were 0.31 eV off, and 0.11 eV too low on average. Works between other compounds, and the distance, are unchecked. About a fifth of the library was added after this comparison: most of its magnets, ordered alloys and semimetals, every crystal of over 24 atoms, and those with Pr, Nd or a noble gas.", "properties": {"work of separation": {"bar": "missed, with an error in a change of 1.18 J/m², against a bar of 0.45 and 1.44 for predicting no change", "least_change_taken_as_resolved": "1.45 J/m²"}, "contact potential": {"bar": "missed, with an error in a change of 0.41 eV, against a bar of 0.30 and 0.82 for predicting no change", "least_change_taken_as_resolved": "0.45 eV"}}}, "warnings": ["Nothing tests how far the two crystals would react in time, or whether this interface could be grown. Other faces, endings or oxygen contents can give very different values."], "substrate": {"formula": "Pt", "space_group": "Fm-3m", "lattice_lengths_A": [3.935, 3.935, 3.935], "face": "(111)", "cells_in_the_ending": 1, "outer_planes_before_relaxing": "Pt, Pt at 2.3 Å", "bare_work_function_eV": 5.85}, "film": {"formula": "Co", "space_group": "P6_3/mmc", "lattice_lengths_A": [2.466, 2.466, 4.003], "face": "(0001)", "cells_in_the_ending": 1, "outer_planes_before_relaxing": "Co, Co at 2.0 Å", "note": "The lattice lengths are the unstrained crystal's, and the bare levels the strained film's.", "bare_work_function_eV": 5.22}, "fit": "4 cells of Co(0001) on 3 of Pt(111), with [2-1-10] along [1-21], in 20.1 Å² and 42 atoms; the film is strained by −2.3% and −2.3% in the plane and +2.5% along its normal", "values": {"work_of_separation_J_per_m2": 4.54, "shortest_distance_across_A": 2.44, "contact_potential_eV": -0.63}, "standard_errors": {}, "definitions": {"work_of_separation_J_per_m2": "The energy to part the interface into two relaxed slabs, with the film still strained.", "shortest_distance_across_A": "The shortest distance between an atom of the substrate and one of the film.", "contact_potential_eV": "The film's work function less the substrate's, on the bare faces that join."}, "search": ["the learned potential PET-MAD, with D3's dispersion, relaxed 32 placings, and has a work of separation of 4.54 J/m² for this one", "Co ends, before relaxing and in one cell of its face, in Co, Co at 2.0 Å", "the potential has no spin, and was given Ni in place of Co", "in the search, ferromagnetic Co kept its bulk's structure throughout"], "other_endings": [], "bonding": "shortest distance across 2.44 Å (Co–Pt, the film's atom first); contacts within 1.17 times their covalent radii and 0.7 Å of both atoms' shortest: Co–Pt 34.8 per nm² at 2.44–2.59 Å", "structure": {"cell_A": [[0.0, 4.82, 0.0], [-4.174, -2.41, 0.0], [0.0, 0.0, 38.4]], "symbols": "Pt Pt Pt Pt Pt Pt Pt Pt Pt Pt Pt Pt Pt Pt Pt Pt Pt Pt Co Co Co Co Co Co Co Co Co Co Co Co Co Co Co Co Co Co Co Co Co Co Co Co", "substrate_atoms": 18, "positions_from_the_learned_potential_A": [[-1.39, 0.81, 7.26], [-2.78, 1.61, 9.55], [-0.0, -0.0, 11.8], [-1.39, 0.81, 14.06], [-2.78, 1.61, 16.33], [-2.79, 0.02, 18.68], [-2.78, -1.6, 7.26], [-4.17, -0.8, 9.55], [-1.39, 2.41, 11.8], [-2.78, -1.6, 14.06], [-0.0, 1.63, 16.33], [-0.0, 0.02, 18.53], [-4.17, 0.81, 7.26], [-1.39, 4.02, 9.55], [-2.78, 0.0, 11.8], [-0.0, 3.21, 14.06], [-1.41, -0.8, 16.33], [-1.4, 2.43, 18.69], [-2.81, 0.02, 31.14], [-2.11, -1.18, 29.09], [-2.81, 0.02, 27.04], [-2.11, -1.18, 24.98], [-2.81, 0.02, 22.93], [-2.11, -1.18, 20.88], [-2.81, 2.43, 31.14], [-2.11, 1.23, 29.09], [-2.81, 2.43, 27.04], [-2.11, 1.23, 24.98], [-2.81, 2.43, 22.93], [-2.11, 1.23, 20.88], [-0.72, 1.23, 31.14], [-0.02, 0.02, 29.09], [-0.72, 1.23, 27.04], [-0.02, 0.02, 24.98], [-0.72, 1.23, 22.93], [-0.02, 0.02, 20.88], [-0.72, 3.64, 31.14], [-0.02, 2.43, 29.09], [-0.72, 3.64, 27.04], [-0.02, 2.43, 24.98], [-0.72, 3.64, 22.93], [-0.02, 2.43, 20.88]], "relaxed_positions_A": [[-1.39, 0.81, 7.26], [-2.78, 1.61, 9.55], [0.0, 0.0, 11.8], [-1.4, 0.81, 14.06], [-2.8, 1.62, 16.33], [-2.8, 0.02, 18.64], [-2.78, -1.6, 7.26], [-4.17, -0.8, 9.55], [-1.39, 2.41, 11.8], [-2.79, -1.6, 14.06], [-0.02, 1.62, 16.33], [-0.02, 0.02, 18.64], [-4.17, 0.81, 7.26], [-1.39, 4.02, 9.55], [-2.78, 0.0, 11.8], [-0.01, 3.22, 14.06], [-1.41, -0.79, 16.33], [-1.41, 2.43, 18.65], [-2.8, 0.03, 31.08], [-2.1, -1.18, 29.03], [-2.8, 0.03, 26.98], [-2.11, -1.17, 24.98], [-2.8, 0.02, 22.87], [-2.12, -1.19, 20.81], [-2.8, 2.44, 31.08], [-2.1, 1.23, 29.03], [-2.8, 2.44, 26.98], [-2.11, 1.23, 24.97], [-2.79, 2.43, 22.93], [-2.1, 1.22, 20.83], [-0.71, 1.23, 31.08], [-0.02, 0.03, 29.03], [-0.71, 1.23, 26.98], [-0.02, 0.03, 24.96], [-0.72, 1.24, 22.93], [-0.02, 0.02, 21.08], [-0.71, 3.64, 31.08], [-0.02, 2.44, 29.03], [-0.71, 3.64, 26.98], [-0.01, 2.44, 24.98], [-0.72, 3.62, 22.93], [-0.02, 2.44, 20.81]], "largest_force_eV_per_A": 0.065}, "run_times": ["structure search with the learned potential PET-MAD and D3 (42 atoms): 56 s on 16 vCPUs (AMD EPYC).", "r²SCAN+rVV10 relaxation of a slab in our DFT code, 3 runs (18 to 42 atoms): 32 to 908 s each on 16 vCPUs (AMD EPYC, Intel Xeon).", "r²SCAN+rVV10 single point of a slab in our DFT code, 3 runs (18 to 42 atoms): 20 to 483 s each on 16 vCPUs (AMD EPYC, Intel Xeon)."]}